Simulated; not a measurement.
{"property": "charge levels of a point defect", "host": "polar orthorhombic HfO₂", "formula": "HfO2", "space_group": "Pca2_1", "defect": "Mg on a site of Hf", "symbol": "Mg_Hf", "method": "The defects' values and the gaps are calculated by DFT, and not measured. The main ones are the hybrid HSE06's, with PBE0's and r²SCAN's beside them where those were obtained. The program is the DFT code, a plane-wave PAW code, at 420 eV, with one mean-value k-point in each supercell. In every functional the cell is held at r²SCAN's lattice, and the host's sites and the distances between them are r²SCAN's. At each charge r²SCAN relaxed many starts in the small cell (sites, bonds made or broken, spins and random moves), and the best of those in the main cell. HSE06 then relaxed the best few at the charges that might be stable, with further starts where a carrier might settle on one atom. PBE0, whose gap is wider, relaxed HSE06's lowest states again. Charged cells have Kumagai and Oba's correction (Phys. Rev. B 89, 195205), by our own code, with the static permittivity. Band edges are the perfect crystal's in the same functional, a hybrid's from a coarse mesh plus r²SCAN's change to a fine one, and they aren't shifted to the measured gap. As a check of the size, r²SCAN's lowest structures were relaxed again in the large cell. There is no spin–orbit coupling, dispersion term or vibrational energy. Each run's spin is collinear and fixed. Open shells with no net spin were tried only on dangling bonds in a covalent crystal, or where some moments had turned over by themselves. Holes on separate anions were mostly tried only with parallel spins, so their net spin is undecided.", "known_error": "Against 60 measured levels of pairs, most of them in Si and none a deep one in an oxide, this method's HSE06 missed by 0.09 eV on average and by at most 0.42, so close levels or spins may be in the wrong order, and 14 of the 60 came out metastable or at or beyond a band's edge. Against 18 measured binding energies HSE06 missed by 0.21 eV on average and by at most 0.74, nearly always binding too strongly. Other functionals' values weren't checked against measurements. Levels in wide-gap oxides and nitrides are probably less sure, since they move with the share of exact exchange. The large cell moved about 95% of r²SCAN's levels and bindings by 0.09 eV or less, though it tends to move a layered host's further. Searching 61 defects again, with three times the random moves, found a lower state in HSE06 for 5 of them, by 0.2 to 0.5 eV, and at 7 of 183 stable charges.", "definitions": "Each charge has the lowest sites, shape and spin that were found for it, so a level may join states on unlike sites. Levels are thermodynamic. Stable charges, structures and unlabelled values are HSE06's. A level at or just beyond an edge is of a localised state, and may lie inside the real gap, above all where HSE06's is too narrow. Another functional's values are for the same charges, from its own valence band, and may lie outside its own gap. They're left out where no such state was obtained in it, or its lowest isn't counted. A state isn't counted if a carrier has over 30% of its weight spread on the far half of the atoms, so shallow, hydrogen-like levels are missing, and such a donor or acceptor shows as charged across the gap. Nor is one in which the host breaks down at an extreme charge, by joining its anions with more holes than the parts bring or by further atoms leaving their sites, though most that have a milder charge's shape do count, as do most pairs with v_O at +2. Such states weren't searched in full. A state's energy is its cell's less the perfect cell's, with its electrons exchanged at the valence band's top and no reservoir for its atoms. Its nearest atoms are in Å from its middle. An atom's moment is the spin in its share of the cell, which can be a neighbour's dangling bond's. A small v is a vacancy.", "notes_with_values_in_HSE06_unless_they_name_another_method": ["At charges of +5 and above the search is much less sure in this polar host. In HSE06, like defects in polar HfO₂ and Hf₀.₅Zr₀.₅O₂ differed there by up to 2 eV.", "Some of these results are doubtful; see the notes after them."], "band_gap_eV": {"HSE06": 6.08, "PBE0": 6.85, "r2SCAN": 4.94}, "stable_charges_in_HSE06": [1, 0, -2], "charge_transition_levels": [{"transition": "(+1/0)", "above_valence_band_eV": {"HSE06": 0.76, "PBE0": 1.15, "r2SCAN": 0.08, "r2SCAN_in_the_large_cell": 0.05}, "below_conduction_band_in_HSE06_eV": 5.32}, {"transition": "(0/-2)", "above_valence_band_eV": {"HSE06": 1.14, "PBE0": 1.52, "r2SCAN": 0.28, "r2SCAN_in_the_large_cell": 0.28}, "below_conduction_band_in_HSE06_eV": 4.95}], "levels_of_metastable_charges_between": [{"transition": "(0/-1)", "above_valence_band_eV": {"HSE06": 1.17, "PBE0": 1.55, "r2SCAN": 0.16, "r2SCAN_in_the_large_cell": 0.16}, "below_conduction_band_in_HSE06_eV": 4.91}, {"transition": "(-1/-2)", "above_valence_band_eV": {"HSE06": 1.1, "PBE0": 1.49, "r2SCAN": 0.41, "r2SCAN_in_the_large_cell": 0.4}, "below_conduction_band_in_HSE06_eV": 4.98}], "states": [{"method": "HSE06", "charge": 1, "stable_for_fermi_levels_eV": [0.0, 0.76], "net_spin_μB": 1, "structure": "One Mg lies on a 7-fold site of Hf, with 7 O at 2.11 to 2.23 Å. Of the host's other atoms, these have drawn together: O–O from 2.72 to 1.45 Å. Of the host's other atoms, these have drawn apart: Hf–O from 2.14 to 3.27 Å. Its largest moments, in μB, are 0.82 on O.", "energy_eV": {"HSE06": 13804.605}, "of_which_Kumagai_Oba_correction_eV": -0.143, "nearest_atoms": ["Mg 0.00 0.00 0.00", "O -0.90 -1.72 -0.82", "O 1.14 1.30 -1.23", "O -0.35 -1.37 1.60", "O 1.27 1.04 1.36", "O -1.42 0.92 1.31", "O 1.69 -1.19 -0.70", "O -1.58 0.92 -1.27"], "next_state_found": {"method": "HSE06", "higher_by_eV": {"HSE06": 0.52}, "net_spin_μB": 3, "structure": "One Mg lies on a 7-fold site of Hf, with 7 O at 2.04 to 2.29 Å. Its largest moments, in μB, are 0.89 on O, 0.86 on O and 0.83 on O."}}, {"method": "HSE06", "charge": 0, "stable_for_fermi_levels_eV": [0.76, 1.14], "net_spin_μB": 0, "structure": "One O lies between the sites, with 1 O at 1.45 Å and 3 Hf at 2.12 to 2.52 Å. One Mg lies on a 7-fold site of Hf, with 6 O at 2.05 to 2.25 Å. A 3-fold site of O is empty, 1.15 Å from the O and 2.36 Å from the Mg. Those two atoms are 3.43 Å apart.", "energy_eV": {"HSE06": 13805.367}, "of_which_Kumagai_Oba_correction_eV": 0, "nearest_atoms": ["O 0.37 0.41 1.41", "Mg -0.49 -0.76 -1.70", "O 1.22 0.45 2.58", "O -1.31 1.04 -2.25", "O 0.68 -2.10 -2.83", "O -1.80 -1.61 -0.28", "Hf 2.04 -0.81 0.94", "O -2.05 -1.71 -2.86", "Hf -0.84 2.19 1.14", "O 1.30 0.36 -2.24", "O 0.83 -1.90 -0.28", "O -1.31 1.13 2.99", "Hf -0.48 -0.68 3.52", "O -2.34 1.02 0.33", "O 0.69 -2.03 2.28", "O 2.72 0.97 0.24", "O 0.76 2.93 -0.21", "O 0.64 3.07 2.34"], "next_state_found": {"method": "HSE06", "higher_by_eV": {"HSE06": 0.04}, "net_spin_μB": 0, "structure": "One O lies between the sites, with 1 O at 1.45 Å, 1 Mg at 2.11 Å and 2 Hf at 2.14 to 2.42 Å. One Mg lies on a 7-fold site of Hf, with 7 O at 2.06 to 2.50 Å. A 3-fold site of O is empty, 1.22 Å from the O and 2.24 Å from the Mg. Those two atoms are 2.11 Å apart."}}, {"method": "HSE06", "charge": -1, "stable_for_fermi_levels_eV": null, "net_spin_μB": 1, "structure": "One Mg lies on a 7-fold site of Hf, with 7 O at 2.09 to 2.50 Å. Its largest moments, in μB, are 0.85 on O.", "energy_eV": {"HSE06": 13806.538}, "of_which_Kumagai_Oba_correction_eV": 0.298}, {"method": "HSE06", "charge": -2, "stable_for_fermi_levels_eV": [1.14, 6.08], "net_spin_μB": 0, "structure": "One Mg lies on a 7-fold site of Hf, with 7 O at 2.05 to 2.53 Å.", "energy_eV": {"HSE06": 13807.64}, "of_which_Kumagai_Oba_correction_eV": 0.743, "nearest_atoms": ["Mg 0.00 0.00 0.00", "O 0.94 -1.61 -0.85", "O -0.52 -0.93 1.82", "O 1.46 1.05 1.13", "O -1.73 -0.95 -0.87", "O -1.21 1.46 1.18", "O -1.07 1.50 -1.41", "O 1.70 1.17 -1.46"]}], "search": {"charges_tried": [-8, -7, -6, -5, -4, -3, -2, -1, 0, 1, 2], "r2SCAN_relaxations_in_the_small_cell": 770, "r2SCAN_relaxations_in_the_main_cell": 75, "HSE06_relaxations": 69}, "host_crystal": {"lattice": "relaxed in r²SCAN", "primitive_cell_Å": ["0.0000 5.0304 0.0000", "0.0000 0.0000 5.0591", "5.2463 0.0000 0.0000"], "atoms_Å": ["Hf 0.1704 1.1720 0.0018", "Hf 5.0759 3.8585 2.5313", "Hf 2.4527 1.1720 2.5313", "Hf 2.7936 3.8585 0.0018", "O 0.6975 2.1630 1.8247", "O 4.5489 2.8675 4.3542", "O 1.9257 2.1630 4.3542", "O 3.3206 2.8675 1.8247", "O 1.2181 4.8348 3.7957", "O 4.0283 0.1956 1.2662", "O 1.4051 4.8348 1.2662", "O 3.8412 0.1956 3.7957"], "static_permittivity_in_r2SCAN_xx_yy_zz": [19.2, 23.7, 22.0], "supercells": {"small": {"atoms": 96, "nearest_image_Å": 10.5}, "main": {"atoms": 144, "nearest_image_Å": 12.4, "matrix": [[-2, 1, -1], [1, -2, -1], [-1, -2, 1]], "k_point": [0.188, 0.187, -0.25]}, "large": {"atoms": 312, "nearest_image_Å": 16}}}, "notes_on_the_results": {"notes_with_values_in_HSE06_unless_they_name_another_method": ["In HSE06 this host's cell holds several electrons about 0.5 eV under the conduction band even around isovalent Zr, so a level within 0.7 eV of that band may be partly the host's own.", "Mg_Hf(+1) has more bonds between the host's anions than at -2, so its further holes may be held by the rearranged host as much as by the defect.", "Mg_Hf(0) has more of the host's atoms off their sites than at -2, so its further carriers may be held by the rearranged host as much as by the defect.", "As the cell gives it, Mg_Hf would also take the charge -4 and -6 within 0.7 eV of the conduction band. That isn't counted, as those electrons may be the host's own, and so may those of any level as near to that band.", "Mg_Hf(+1) has a state in which atoms of the host have joined or left their sites to take the further holes, which isn't counted. It would lie under the less positive charges for a Fermi level below 0.99 eV. The state that is given lies 0.23 eV above it.", "Mg_Hf(+2) has a state in which atoms of the host have joined or left their sites to take the further holes, which isn't counted. It would lie under the less positive charges for a Fermi level below 1.16 eV.", "In HSE06 the host traps a hole by itself, 0.30 eV from the band's edge, so a further one that a defect holds no more than 0.05 eV deeper isn't counted."]}, "run_times": ["search of many r²SCAN relaxations, four at a time, in the small cell, 11 runs (96 atoms): 1,475 to 6,094 s each on 16 vCPUs (AMD EPYC).", "r²SCAN relaxation, in the main cell, 76 runs: 76 to 793 s each on 8 vCPUs (AMD EPYC, Intel Xeon).", "HSE06 band edges, in the primitive cell (12 atoms): 27 s on 32 vCPUs (AMD EPYC).", "r²SCAN band edges, in the primitive cell, 2 runs (12 atoms): 8 to 29 s each on 32 vCPUs (AMD EPYC).", "HSE06 relaxation, in the main cell, 70 runs: 7 to 32 s each on one H100.", "r²SCAN relaxation, in the large cell, 12 runs: 5 to 32 s each on one H100.", "PBE0 relaxation, in the main cell, 12 runs: 6 to 15 s each on one H100.", "PBE0 band edges, in the primitive cell (12 atoms): 25 s on 32 vCPUs (AMD EPYC)."]}